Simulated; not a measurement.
{"formula": "Ta3NbW2", "space_group": "P4/mmm", "property": "orbital make-up of the electronic states", "method": {"name": "r²SCAN, with Löwdin's projections of the states", "program": "our DFT code", "known_error": "In our tests on 61 crystals, our DFT code and VASP agreed within 0.05 eV on a centre and 1 point on a share nine times in ten, but another choice of orbitals often changes a share by 10 to 60% of itself, and typically moves a centre by 0.1 eV, or by 0.3 for an early metal's d and 0.7 for a metal's p."}, "notes": ["Our DFT code projects the states on free atoms' orbitals, made orthogonal by Löwdin's method, and our own script averages over energy, so counts and shares are approximate.", "A shell's centre is the mean energy of the middle 80% of its filled states, over all its element's atoms, and its marks are the means around their 10% and 90% points. Its count includes its share of the bonds, so a formally empty shell has one too.", "Energies are from the Fermi level, and states are counted down to −17 eV. A shell may have gaps between its marks, so its centre is a mean and needn't be a level. Weight in a distant band can pull a mark far out, and the centre too.", "Densities of states are of both spins, and are converged to about 5%, except beside narrow peaks and in dips. Those at the Fermi level are averaged over about 0.1 eV, so beside a steep edge they take in its tail.", "The rest of the states lies in shells that aren't named, such as most elements' outer s, or in no orbital, as between the atoms. Most metals' empty p shells aren't projected on, so their neighbours' counts and shares take in part of that weight.", "These states are calculated without spin–orbit coupling, which would split Ta 5d and W 5d."], "values": {"filled_shells": {"Ta 5d": {"electrons_per_atom": 4.0, "centre_eV": -1.98, "lower_mark_eV": -4.1, "upper_mark_eV": -0.4}, "Nb 4d": {"electrons_per_atom": 4.3, "centre_eV": -1.71, "lower_mark_eV": -3.8, "upper_mark_eV": -0.4}, "W 5d": {"electrons_per_atom": 5.0, "centre_eV": -2.03, "lower_mark_eV": -4.1, "upper_mark_eV": -0.5}}, "states_at_the_fermi_level_per_eV_per_atom": 0.95, "mean_states_per_eV_per_atom_in_ranges_from_the_fermi_level": {"−1.5 to 0 eV": 1.31, "−0.3 to 0 eV": 1.07, "0 to 0.3 eV": 0.8, "0 to 1.5 eV": 0.48}, "shares_at_the_fermi_level_percent": {"Ta 5d": 38, "W 5d": 28, "Nb 4d": 19, "the rest": 14}, "states_at_the_fermi_level_per_eV_per_atom_of_its_element": {"Ta 5d": 0.73, "Nb 4d": 1.1, "W 5d": 0.8}}, "structure": {"cell": {"a": 3.24, "c": 9.843}, "sites": [["Ta", "1a", 0, 0, 0], ["Ta", "2g", 0, 0, 0.3247], ["Nb", "1d", 0.5, 0.5, 0.5], ["W", "2h", 0.5, 0.5, 0.1655]], "relaxed_in": "r²SCAN", "starting_structure": "a calculated one from the Alexandria database"}, "ground_state": {"method": "r²SCAN", "program": "our DFT code", "energy_above_hull_meV_per_atom": 13, "magnetic_order": "none"}, "notes_on_the_results": {"notes": ["Within 1.5 eV of the Fermi level the density of states, per eV and atom and averaged over about 0.1 eV, is highest (1.65) at −0.60 eV. It stays above half of that from −2.23 to +0.13 eV, which reaches beyond those 1.5 eV. Within 1.5 eV of the Fermi level it is lowest (0.31) at +0.70 eV."]}, "run_times": {"this_property": ["Our DFT code, r²SCAN single point with density of states (6 atoms, 484 k-points, 2,800-point k-mesh for the density of states): 33 s on 4 vCPUs (AMD EPYC)."]}}